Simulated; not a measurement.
{"formula": "TbPO4", "space_group": "I4_1/amd", "property": "point defect", "of": {"defect": "C on O's site"}, "method": {"name": "HSE06 supercell at one k-point, with the atoms held where r²SCAN left them after a search in PBEsol, and corrected for its size", "program": "VASP 6.6.1, with our DFT code for the band gap and the permittivities, and pydefect 0.10.1 for the correction"}, "notes": ["Charges from +4 to −2 were calculated, in a supercell of 72 atoms whose images lie 9.8 Å apart. There, at one mean-value k-point, away from Γ, VASP relaxed 23 defect structures with PBEsol, and then, with r²SCAN, the best at each charge that the defect held. A relaxation stops, often at its first step in the second functional, once it is predicted to gain under 4 meV more in the first or 8 meV in the second, and that gain is counted. One that runs out of steps may have up to 50 meV left. The size correction (after Kumagai and Oba) uses a static permittivity of 8.1 to 9.1 by axis.", "A real Tb ion may take a hole itself, and turn tetravalent, so a state or level that has holes on other atoms may not be real.", "The remaining notes are on the crystal's structure and ground state.", "Tb is calculated as trivalent, with its 4f electrons held in the core, so their moment and levels are left out. Its PAW file is pslibrary's, regenerated with an added f projector that was set by agreement with VASP.", "Tb's filled 4f level can really lie above the anions' bands, and narrow the gap greatly.", "The gap in r²SCAN is usually too narrow, unless a real 4f level lies inside it."], "caution": "Some of these results are doubtful; see the notes after them.", "structure": {"origin_choice": 2, "cell": {"a": 6.925, "c": 6.044}, "sites": [["Tb", "4a", 0, 0.75, 0.125], ["P", "4b", 0, 0.25, 0.375], ["O", "16h", 0, 0.0757, 0.2164]], "relaxed_in": "r²SCAN", "starting_structure": "a measured one from the Crystallography Open Database"}, "values": {"host_band_gap_eV": 7.88, "stable_charges": [4, 2, 1, 0, -1, -2], "further_charges_may_be_stable": true, "transition_levels": [{"charges": "+4/+2", "above_valence_band_eV": 1.44, "below_conduction_band_eV": 6.44}, {"charges": "+2/+1", "above_valence_band_eV": 1.9, "below_conduction_band_eV": 5.98}, {"charges": "+1/0", "above_valence_band_eV": 2.49, "below_conduction_band_eV": 5.39}, {"charges": "0/-1", "above_valence_band_eV": 4.17, "below_conduction_band_eV": 3.71}, {"charges": "-1/-2", "above_valence_band_eV": 5.17, "below_conduction_band_eV": 2.71}]}, "ground_state": {"method": "r²SCAN", "program": "our DFT code", "energy_above_hull_meV_per_atom": 0, "magnetic_order_without_4f_moments": "none"}, "notes_on_the_results": {"notes": ["VASP then ran HSE06 on seven of the defect's structures and on the perfect cell, with the atoms held. Those are the states that were stable in r²SCAN or might become so, and the hybrid hasn't tested any other charge. The valence-band top is the perfect cell's highest level, moved by r²SCAN's step from its k-point to the true top, and the gap of 7.9 eV is HSE06's by our DFT code. The 4f electrons of Tb are held in the core, so any band edge, level or trapping that they would bring is left out.", "As the Fermi level rises through the gap, the defect's charge goes from +4 to +2, then +1, then 0, then −1, then −2. (+4/+2) lies 1.44 eV above the valence-band top and 6.44 eV below the conduction-band bottom. It takes more than one electron at once (negative U), and there the charge +3 lies 0.78 eV higher. (+2/+1) lies 1.90 eV above the valence-band top and 5.98 eV below the conduction-band bottom. (+1/0) lies 2.49 eV above the valence-band top and 5.39 eV below the conduction-band bottom. (0/−1) lies 4.17 eV above the valence-band top and 3.71 eV below the conduction-band bottom. (−1/−2) lies 5.17 eV above the valence-band top and 2.71 eV below the conduction-band bottom.", "Counting from the valence-band top, the study from r²SCAN's energies, in the same gap, has (+4/+2) at 1.38 eV; (+2/+1) at 1.60 eV; (+1/0) at 2.34 eV; (0/−1) at 4.18 eV; (−1/−2) at 5.20 eV.", "At a charge of −2, it has 1 P at 1.60 Å and 2 Tb at 2.17 to 2.26 Å, where O had 1 P at 1.54 Å and 2 Tb at 2.32 to 2.39 Å. At a charge of −1, with one unpaired electron and 74% of the atoms' spin on one C, it has 1 P at 1.65 Å and 2 Tb at 2.29 to 2.40 Å, where O had 1 P at 1.54 Å and 2 Tb at 2.32 to 2.39 Å. At a charge of 0, with two unpaired electrons and 69% of the atoms' spin on one C, it has 1 P at 1.71 Å and 2 Tb at 2.39 to 2.52 Å, where O had 1 P at 1.54 Å and 2 Tb at 2.32 to 2.39 Å. At a charge of +1, with one unpaired electron and 76% of the atoms' spin on one C, it has 1 O at 1.50 Å, 1 P at 1.76 Å and 1 Tb at 2.37 Å, where O had 1 P at 1.54 Å and 1 Tb at 2.32 Å, and lies 0.7 Å off the site, and one O atom has moved 0.9 Å towards the defect's site. At a charge of +2, it has 2 O at 1.55 Å, 1 P at 1.84 Å and 1 Tb at 2.36 Å, where O had 1 P at 1.54 Å and 1 Tb at 2.32 Å, and lies 0.9 Å off the site, and 2 O atoms have moved 0.8 Å towards the defect's site.", "No charge more positive than +4 was calculated, though it may reach one, so a level may be missing. Each charge's spin was chosen at a k-point that splits degenerate levels, and in PBEsol unless another came close there, so a higher one may be the true one. Only the nearest neighbours are listed, so longer bonds may be left out.", "HSE06 often makes so wide a gap too narrow, by a few tenths of an eV or, in the widest, by over 2 eV, so levels may lie further from one edge or both than is given, and one just inside the true gap may be missed.", "The remaining notes are on the crystal's structure and ground state.", "Only estimates put some other structures of this formula higher, so one may still be lower. They rest partly on a stored DFT result in VASP's r²SCAN, shifted by a fit to the scale of our DFT code's r²SCAN, and partly on a structure that a learned potential relaxed, and DFT didn't."], "on_the_method": {"known_error": "Only two deep acceptors' levels were checked, which were 0.06 and 0.13 eV deeper than measured."}}, "run_times": {"this_property": ["Our DFT code, r²SCAN single point (12 atoms, 4×4×4 k-mesh): 8 s on 4 vCPUs (Intel Xeon).", "Our DFT code, HSE06 single point with band energies (12 atoms, 32 k-points, bands at 2 k-points): 18 s on 16 vCPUs (Intel Xeon).", "Our DFT code, r²SCAN single point with band energies (12 atoms, 5×5×5 k-mesh, bands at 4 k-points): 9 s on 4 vCPUs (Intel Xeon).", "Our DFT code, r²SCAN DFPT Γ-point phonons, permittivity and Born charges with their ground state (12 atoms, 4×4×4 k-mesh): 43 s on 16 vCPUs (AMD EPYC).", "pydefect, finite-size charge corrections, 31 runs: 2 to 3 s each on 4 vCPUs, summing to 65 s.", "Its runs, timed or not, include those on the perfect crystal, and the semilocal search for the defect's structures."]}}